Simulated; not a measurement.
{"formula": "Mg2CdSe3", "space_group": "Cc", "property": "point defect", "of": {"defect": "Cd on Mg's site", "site": ["Mg", "4a", 0, 0.0828, 0]}, "method": {"name": "r²SCAN+rVV10 supercell at one k-point, searched from several starting structures in PBEsol, corrected for its size, and set against HSE06's band edges", "program": "VASP 6.6.1, with our DFT code for the band edges and the permittivity, and pydefect 0.10.1 for the correction"}, "notes": ["An electron that might trap itself beside it wasn't sought. Only the nearest neighbours are listed, so longer bonds may be left out. HSE06 often makes so wide a gap too narrow, by a few tenths of an eV or, in the widest, by over 2 eV, so levels may lie further from one edge or both than is given, and one just inside the true gap may be missed. The edges' error also passes into the formation energies of charged states, and of those with a shallow or localised carrier.", "The remaining notes are on the crystal's structure and ground state.", "The gap in r²SCAN+rVV10 is typically 20 to 30% too narrow, by our tests."], "values": {"host_band_gap_eV": 2.88, "stable_charges": [0], "transition_levels": [], "formation_energy_with_fermi_level_at_valence_band_top_eV": {"+2": 0.37, "0": -0.01}, "formation_energy_with_fermi_level_in_mid_gap_eV": -0.01, "growth_for_these_energies": {"favours_the_defect": "most", "chemical_potentials_from_elements_at_0_K_eV": {"Cd": -1.39, "Mg": -2.88}, "in_equilibrium_with": ["the phases into which the crystal would decompose, in its place", "solid CdSe from the Materials Project", "solid MgSe from the Materials Project"]}}, "structure": {"cell": {"a": 7.327, "b": 12.691, "c": 7.33, "beta": 109.48}, "sites": [["Mg", "4a", 0, 0.0828, 0], ["Mg", "4a", 0.0017, 0.2488, 0.5], ["Cd", "4a", 0.0019, 0.415, 0.001], ["Se", "4a", 0.3707, 0.0874, 0.1184], ["Se", "4a", 0.373, 0.2552, 0.6287], ["Se", "4a", 0.385, 0.4168, 0.129]], "relaxed_in": "r²SCAN+rVV10", "starting_structure": "a calculated one from the Alexandria database"}, "ground_state": {"method": "r²SCAN+rVV10", "program": "our DFT code", "energy_above_hull_meV_per_atom": 17, "magnetic_order": "none"}, "notes_on_the_results": {"notes": ["Charges from +2 to −2 were calculated, in a supercell of 48 atoms whose images lie 11.2 Å apart. There, at one mean-value k-point, away from Γ, VASP relaxed 17 defect structures with PBEsol, and then, with r²SCAN+rVV10, the best at each charge that the defect held. A relaxation stops, often at its first step in the second functional, once it is predicted to gain under 4 meV more in the first or 8 meV in the second, and that gain is counted. One that runs out of steps may have up to 50 meV left. The size correction (after Kumagai and Oba) uses a static permittivity of 7.5. Of two sites it is on the one that is lowest at a charge of 0, by 0.00 eV in PBEsol. Its other charges were started only there, and on another site its levels may differ.", "Aligned by the mean electrostatic potential, HSE06's valence-band top lies 0.31 eV below r²SCAN+rVV10's, and its conduction-band bottom 0.13 eV above r²SCAN+rVV10's, whose gap is 2.44 eV with the supercell's settings. Unless it is said below, a deep level stays put while those edges move, so its depth changes by that edge's shift.", "The defect is neutral at every Fermi level, with no level in the gap. No positive state was found to be stable in the gap (though the crossing (+2/0) lies only 0.19 eV inside the valence band).", "At a charge of 0, it has 4 Se at 2.65 Å, where Mg had 4 Se at 2.56 Å.", "At a charge of +2 it or the atoms near it can rearrange, but the best such structure that was found misses being stable by 0.39 eV where it comes nearest: it has 4 Se at 2.52 to 2.80 Å, where Mg had 4 Se at 2.56 Å, and lies 0.7 Å off the site, and 2 Se atoms have moved 0.9 Å off their sites, and two Se have formed a bond of 2.45 Å.", "These energies put the crystal 17 meV per atom above its competing phases of other formulas, which is within the functional's error, so it is taken as level with them, which narrows the chemical potentials' range or fixes them.", "When neutral it costs about nothing, so it mixes freely with the host."], "on_the_method": {"known_error": "This sort of defect wasn't checked systematically, but donors' levels deeper than 0.1 eV were 0.4 eV from measured ones on average, and anion vacancies' 0.6 eV; formation energies were 0.5 eV off for Schottky and Frenkel pairs, nearly all in halides, and a like calculation of neutral oxygen vacancies was 0.8 eV off."}}, "run_times": {"this_property": ["Our DFT code, r²SCAN single point, 2 runs (12 atoms): 19 s (36 k-points) and 56 s (5×5×5 k-mesh) on 4 vCPUs (Intel Xeon).", "Our DFT code, r²SCAN single point with band energies, 2 runs (12 atoms, 36 k-points): 28 s (bands at 13 k-points) and 73 s (bands at 78 k-points) on 4 vCPUs (Intel Xeon).", "Our DFT code, HSE06 single point with band energies (12 atoms, 36 k-points, bands at 1 k-point): 2.1 min on 16 vCPUs (AMD EPYC).", "Our DFT code, r²SCAN single point with band energies (12 atoms, 4×4×4 k-mesh, bands at 4 k-points): 20 s on 4 vCPUs (AMD EPYC).", "Our DFT code, r²SCAN DFPT Γ-point phonons, permittivity and Born charges with their ground state (12 atoms, 60 k-points, further k-points of its own for the field's response): 1.8 min on 16 vCPUs (AMD EPYC).", "pydefect, finite-size charge corrections, 13 runs: 2 to 3 s each on 4 vCPUs (AMD EPYC), summing to 27 s.", "Its runs, timed or not, include those on the perfect crystal, and any on an element, but not those behind its hull of competing phases."]}}